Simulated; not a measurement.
{"formula": "Zr2CoRu", "space_group": "P4/mmm", "property": "relaxed structure and formation energy", "method": {"name": "r²SCAN", "program": "dft", "known_error": "On magnetic metals in our tests, it missed measured formation enthalpies by 0.08 eV per atom and volumes by 2% on average. Its competing phases and elements may have used any of our builds. Put on one zero, their energies agreed within 0.13 meV per atom in nine of ten, but about one magnetic run in fifty ended in another state."}, "notes": ["A learned potential took the relaxation's first steps, and DFT finished it. No distortion of lower symmetry was looked for, except any that an order of spins or orbitals brings, so the crystal may be unstable against one.", "The hull is built from a list of measured and predicted phases of these elements, in the same method. Most of those were relaxed by a learned potential and then loosely by DFT, which in a few left the potential's cell as it was.", "In our tests the cohesive energies of 22 transition metals missed by 0.4 eV per atom on average, and a compound carries its elements' errors in proportion.", "The states at the Fermi level are averaged over about 0.1 eV.", "The formation energy is relative to ω-Zr (lower in r²SCAN than its usual form), ferromagnetic fcc Co (lower in r²SCAN than its usual form) and hcp Ru.", "r²SCAN puts the magnetic metals Cr, Fe and Co too low in energy beside many of their compounds, so one that has been made can seem unstable, most of all where that element is among its competing phases. In our tests, the formation energies of CoSb, Co₂P, Zr₂Co, HfCo₂, FeGe, FeSi and Cr₃Si lay about 0.1 to 0.2 eV per atom above measured ones, but those of Pt's alloys with Cr or Fe (CrPt₃, FePt, FePt₃ and Fe₃Pt) lay about as far below.", "r²SCAN can give a metal moments that are too large, or that the real one lacks, and can choose the wrong order."], "values": {"formation_energy_eV_per_atom": -0.502, "energy_above_hull_meV_per_atom": 17, "cohesive_energy_eV_per_atom": 6.1, "band_gap_eV": 0.0, "states_at_fermi_level_per_eV_per_atom": 0.49, "unenhanced_sommerfeld_coefficient_mJ_per_K2_per_mol_of_atoms": 1.15, "density_g_per_cm3": 8.37, "volume_Å3_per_atom": 16.99, "magnetic_order": "ferromagnetic", "kind_of_order_is_decided_in_this_method": true, "net_moment_μB_per_formula_unit": 1.1, "dimensions_of_bonding": 3, "is_polar": false, "nearest_neighbours_Å": {"Zr–Co": 2.81, "Zr–Ru": 2.81}, "neighbours": {"Zr": "4 Co at 2.81 Å, 4 Ru at 2.81 Å and 6 Zr (2 at 3.23 and 4 at 3.24 Å)", "Co": "8 Zr at 2.81 Å, 2 Co at 3.23 Å and 4 Ru at 3.24 Å", "Ru": "8 Zr at 2.81 Å, 2 Ru at 3.23 Å and 4 Co at 3.24 Å"}, "lowest_mixture_of_other_formulas": [{"formula": "ZrCo", "space_group": "Pm-3m", "share_of_atoms": 0.5, "formation_energy_eV_per_atom": -0.318, "structure_is_from": "the Materials Project"}, {"formula": "ZrRu", "space_group": "Pm-3m", "share_of_atoms": 0.5, "formation_energy_eV_per_atom": -0.72, "structure_is_from": "the Materials Project"}], "energy_above_that_mixture_meV_per_atom": 17}, "structure": {"cell": {"a": 4.586, "c": 3.232}, "sites": [["Zr", "2e", 0, 0.5, 0.5], ["Co", "1a", 0, 0, 0], ["Ru", "1c", 0.5, 0.5, 0]], "relaxed_in": "r²SCAN", "before_relaxation": {"source": "a calculated one from the Alexandria database", "space_group": "P4/mmm", "cell": {"a": 4.597, "c": 3.234}, "sites": [["Zr", "2e", 0, 0.5, 0.5], ["Co", "1a", 0, 0, 0], ["Ru", "1c", 0.5, 0.5, 0]]}}, "notes_on_the_results": {"notes": ["Another structure of this formula, one built by analogy with a form of Zr₂CoOs, in space group Fm-3m, lies 8 meV per atom above the crystal."]}, "run_times": {"relaxation_and_ground_state": ["The learned potential PET-OMat, first guess at the structure, which DFT may not use (4 atoms): 6 s on 4 vCPUs (AMD EPYC).", "r²SCAN single point, 14 runs: from 5 s (4 atoms, 648 k-points, light settings) to 35 s (8 atoms, 648 k-points, spin-polarised) on 4 vCPUs (Intel Xeon), summing to 3.2 min.", "r²SCAN single point, 4 runs (16 atoms, spin-polarised): from 11 s (196 k-points, light settings) to 37 s (864 k-points) on 16 vCPUs (Intel Xeon), summing to 83 s.", "r²SCAN relaxation (4 atoms, 512 k-points, spin-polarised, 5 steps): 20 s on 4 vCPUs (Intel Xeon).", "r²SCAN relaxation, 3 runs (spin-polarised, 4 steps): from 16 s (4 atoms, 3,456 k-points) to 34 s (16 atoms, 128 k-points) on 16 vCPUs, summing to 68 s.", "r²SCAN single point with band energies (4 atoms, 3,456 k-points, bands at 282 k-points, spin-polarised): 15 s on 16 vCPUs (Intel Xeon).", "Together these used 59 vCPU-minutes."]}}